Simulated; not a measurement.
{"formula": "B4C", "space_group": "R-3m", "property": "the thermal expansion, the Grüneisen parameter, and the volume and bulk modulus when warm", "method": {"name": "quasi-harmonic phonons, starting from the crystal as relaxed in r²SCAN", "program": "The DFT code; the learned potential PET-OMAD; the learned potential PET-MAD; the learned potential PET-OMat", "settings": {"functional": "PBEsol", "axes": false}, "run_in": "PBEsol", "by_quantity": ["bulk modulus: PBEsol, Reuss's bound at 300 K, on the crystal relaxed again in that", "Grüneisen parameter: PBEsol, quasi-harmonic to first order, at 300 K, on the crystal relaxed again in that", "heat capacity: PBEsol, quasi-harmonic to first order, at constant pressure, with the electrons' part, if any, at 300 K, on the crystal relaxed again in that", "linear thermal expansion: PBEsol, quasi-harmonic to first order, at 300 K, on the crystal relaxed again in that; a mean over directions", "mean linear thermal expansion: PBEsol, quasi-harmonic to first order, on the crystal relaxed again in that; a mean over directions"], "in_general": "Phonons at a few wavevectors are calculated with the crystal pulled and pushed, after relaxing it in the chosen functional. Grüneisen's relation gives the expansion, at the volume of 0 K. Further anharmonicity and magnetic disorder are left out. For 50 simple crystals at 300 K, PBEsol and r²SCAN were typically 5–10% off measurement, and one time in ten a quarter off (Adachi, 2009; Corruccini and Gniewek, 1961; others). The DFT code gives the forces and stresses. Our own scripts take the compliance and the phonons by finite differences, and sum over the modes. Learned potentials, on structures that they relaxed, usually guide the choice of wavevectors and swelling.", "caveats": ["Learned potentials only chose its wavevectors and screened its stability.", "This first-order formula was chosen here over the full quasi-harmonic one because it matched measured expansions better, and this crystal may have been among those compared.", "This is the ideal B₁₂(CCC) structure that was first published. Real boron carbide has mostly B₁₁C icosahedra and C–B–C chains, and a model of that is calculated apart."]}, "caution": "Some of these results are doubtful; see the notes after them.", "structure": {"cell": {"a": 5.632, "c": 12.076}, "sites": [["B", "18h", 0.1079, 0.8921, 0.3861], ["B", "18h", 0.166, 0.834, 0.1404], ["C", "3a", 0, 0, 0], ["C", "6c", 0, 0, 0.1098]], "relaxed_in": "r²SCAN", "starting_structure": "a calculated one from the Materials Project"}, "values": {"mean_linear_thermal_expansion_at_300_K_by_PBEsol_in_10⁻⁶/K": 2.3, "mean_linear_thermal_expansion_from_300_to_1000_K_by_PBEsol_in_10⁻⁶/K": 4.9, "mean_Grüneisen_parameter_at_300_K_by_PBEsol": 0.66, "thermal_pressure_coefficient_at_300_K_by_PBEsol_in_MPa/K": 1.57, "Reuss_bulk_modulus_at_300_K_by_PBEsol_in_GPa": "224.9 (and 233.4 at 0 K without vibrations)", "heat_capacity_at_constant_pressure_at_300_K_by_PBEsol_in_J/(K·mol_of_atoms)": 10.7, "volume_at_300_K_with_vibrations_by_PBEsol_in_Å³_per_atom": "7.42 (and 7.32 without them)", "mean_linear_thermal_expansion_at_300_K_in_the_full_quasi-harmonic_approximation_by_PBEsol_in_10⁻⁶/K": 2.3, "share_of_the_positive_part_of_the_expansion_at_300_K_that_modes_with_a_negative_Grüneisen_parameter_cancel_by_PBEsol_in_%": 5}, "notes_on_the_results": {"notes": ["Thermal expansion, quasi-harmonic to first order, in the DFT code with PBEsol, after relaxing the crystal again in that method, to 7.32 Å³ per atom. The phonons are frozen waves at one special wavevector, in a supercell of 30 atoms, with the crystal pulled and pushed by up to 0.8%. The wavevectors were chosen by the learned potentials PET-OMAD and PET-MAD, which give 2.7 and 1.4 × 10⁻⁶/K for the mean coefficient, on structures that the potentials relaxed and DFT didn't. In our tests such a set typically missed a denser one's mean coefficient by 1%, and one time in ten by 4%.", "At 300 K the mean linear coefficient is 2.3 × 10⁻⁶/K. The mean coefficient is 0.0 at 100 K, 0.9 at 200 K, 3.5 at 400 K, 4.4 at 500 K, 5.4 at 700 K, 6.1 at 1000 K and 6.4 at 1300 K, and averages 4.9 from 300 to 1000 K. The modes and the stiffness are kept as at 0 K, so a real crystal's coefficient usually rises further when hot.", "At 300 K the coefficient is the mean Grüneisen parameter, 0.66, times the heat capacity, 2.39 J/(K cm³), over three times the bulk modulus, 225.3 GPa by Reuss's bound, all at the volume that zero-point motion gives at 0 K. The first two multiply to the thermal pressure coefficient, by which the pressure rises at fixed volume: 1.57 MPa/K. The full quasi-harmonic approximation, which lets the crystal soften as it swells and here, as a simplification, takes each frequency as a straight line in the strain, gives 2.3 × 10⁻⁶/K, and in insulators tends to overshoot.", "The lowest third of the modes, at 458 cm⁻¹ on average and with 74% of their kinetic energy on B, have a Grüneisen parameter of 0.37, and add 0.7 × 10⁻⁶/K to the mean coefficient. For the middle third (724 cm⁻¹, 85% on B) those are 0.86 and 1.0, and for the highest (1017 cm⁻¹, 81% on B) 1.21 and 0.7. In our test, a finer set of wavevectors typically moved such a parameter by under 0.1, but by up to 0.4, and a frequency by up to 6%. Modes with a negative Grüneisen parameter cancel 5% of what the rest adds.", "Zero-point motion changes the static crystal's volume by +1.21%, and warming to 300 K by a further +0.06%, which makes 7.42 Å³ per atom. That takes the bulk modulus from the static crystal's 233.4 GPa to 224.9. The heat capacity at 300 K is 10.6 J/(K·mol of atoms) at constant volume, and 10.7 at constant pressure.", "The calculated modes' frequencies follow, in cm⁻¹ at the volume of 0 K, with each one's Grüneisen parameter under an even pressure in brackets. At q = (1/2, 0, 1/2): 246 (−0.26), 254 (−0.16), 278 (−0.24), 361 (0.40), 416 (1.14), 420 (−0.06), 433 (0.47), 495 (0.14), 537 (0.09), 541 (0.76), 551 (0.90), 565 (0.90), 581 (0.82), 587 (0.74), 608 (0.82), 612 (0.50), 617 (0.14), 641 (0.68), 652 (0.79), 702 (1.21), 716 (0.99), 730 (1.40), 734 (0.95), 756 (1.01), 762 (0.79), 762 (0.91), 785 (0.87), 787 (0.87), 802 (1.14), 804 (1.08), 820 (1.04), 841 (0.90), 874 (1.16), 875 (0.96), 918 (1.55), 945 (1.21), 954 (1.50), 988 (1.20), 1006 (1.49), 1010 (1.56), 1050 (1.31), 1061 (1.42), 1067 (1.32), 1133 (0.45), 1719 (0.55). Here q is in the reciprocal axes of the conventional cell.", "In DFT the crystal is stable at the wavevectors that were calculated, near the volume that zero-point motion gives it, and hasn't been tested elsewhere. It is stable throughout the zone in the learned potentials PET-OMAD, PET-MAD and PET-OMat, on structures that the potentials relaxed and DFT didn't. Left out are defects, melting and other changes of phase, and any anharmonicity beyond the modes' shift with strain."], "on_the_method": {"caveats": ["The wavevectors were chosen by the learned potentials PET-OMAD and PET-MAD, which give 2.7 and 1.4 × 10⁻⁶/K for the mean coefficient, on structures that the potentials relaxed and DFT didn't. In our tests such a set typically missed a denser one's mean coefficient by 1%, and one time in ten by 4%.", "For the middle third (724 cm⁻¹, 85% on B) those are 0.86 and 1.0, and for the highest (1017 cm⁻¹, 81% on B) 1.21 and 0.7. In our test, a finer set of wavevectors typically moved such a parameter by under 0.1, but by up to 0.4, and a frequency by up to 6%."]}}, "run_times": {"this_calculation": ["PBEsol single point, 20 runs (15 atoms): from 2 s (80 k-points) to 5 s (7×7×7 k-mesh) on 4 vCPUs (Intel Xeon), summing to 57 s.", "PBEsol single point, 28 runs (30 atoms, 108 k-points): 4 to 18 s each on 16 vCPUs (Intel Xeon), summing to 4.1 min.", "PBEsol relaxation (15 atoms, 80 k-points, 6 steps): 11 s on 4 vCPUs (Intel Xeon).", "The learned potential PET-OMAD, relaxation, and quasi-harmonic phonons in supercells (15-atom unit cell): 2.4 min on 4 vCPUs (AMD EPYC).", "The learned potential PET-MAD, relaxation, and quasi-harmonic phonons in supercells (15-atom unit cell): 3.0 min on 4 vCPUs (AMD EPYC).", "The learned potential PET-OMat, relaxation, and quasi-harmonic phonons in supercells (15-atom unit cell): 2.2 min on 4 vCPUs (AMD EPYC).", "Together these used 1.7 vCPU-hours."]}}